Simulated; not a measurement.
{"formula": "NdPd2As2", "space_group": "I4/mmm", "property": "orbital make-up of the electronic states", "method": {"name": "r²SCAN, with Löwdin's projections of the states", "program": "our DFT code", "known_error": "In our tests on 61 crystals, our DFT code and VASP agreed within 0.05 eV on a centre and 1 point on a share nine times in ten, but another choice of orbitals often changes a share by 10 to 60% of itself, and typically moves a centre by 0.1 eV, or by 0.3 for an early metal's d and 0.7 for a metal's p."}, "notes": ["Our DFT code projects the states on free atoms' orbitals, made orthogonal by Löwdin's method, and our own script averages over energy, so counts and shares are approximate.", "A shell's centre is the mean energy of the middle 80% of its filled states, over all its element's atoms, and its marks are the means around their 10% and 90% points. Its count includes its share of the bonds, so a formally empty shell has one too.", "Energies are from the Fermi level, and states are counted down to −12 eV, or −17 for Nd 5d, As 4s and As 4p. A shell may have gaps between its marks, so its centre is a mean and needn't be a level. Weight in a distant band can pull a mark far out, and the centre too.", "Densities of states are of both spins, and are converged to about 5%, except beside narrow peaks and in dips. Those at the Fermi level are averaged over about 0.1 eV, so beside a steep edge they take in its tail.", "The rest of the states lies in shells that aren't named, such as most elements' outer s, or in no orbital, as between the atoms. Most metals' empty p shells aren't projected on, so their neighbours' counts and shares take in part of that weight.", "The d shell of Nd is wide enough to take in part of the neighbours' states, so its weight in the filled states and at the Fermi level can be too high.", "The remaining notes are on the crystal's structure and ground state.", "A real form can lie above another if it is made at high pressure or temperature. DFT can also misrank two forms, as r²SCAN puts rutile above anatase, and hcp Co above bcc.", "Nd is calculated as trivalent, with its 4f electrons held in the core, so their moment and levels are left out. Its PAW file is pslibrary's, regenerated with an added f projector that was set by agreement with VASP."], "caution": "The crystal's structure or ground state is in some doubt; see the notes after the results.", "values": {"filled_shells": {"Nd 5d": {"electrons_per_atom": 2.1, "centre_eV": -2.87, "lower_mark_eV": null, "upper_mark_eV": -0.5}, "Pd 4d": {"electrons_per_atom": 9.3, "centre_eV": -3.49, "lower_mark_eV": -5.4, "upper_mark_eV": -1.4}, "As 4s": {"electrons_per_atom": 1.6, "centre_eV": -12.05, "lower_mark_eV": -13.5, "upper_mark_eV": -5.9}, "As 4p": {"electrons_per_atom": 3.6, "centre_eV": -4.44, "lower_mark_eV": -6.7, "upper_mark_eV": -1.0}}, "states_at_the_fermi_level_per_eV_per_atom": 0.28, "mean_states_per_eV_per_atom_in_ranges_from_the_fermi_level": {"−1.5 to 0 eV": 0.6, "−0.3 to 0 eV": 0.33, "0 to 0.3 eV": 0.24, "0 to 1.5 eV": 0.36}, "shares_at_the_fermi_level_percent": {"As 4p": 34, "Pd 4d": 30, "Nd 5d": 25, "As 4s": 5, "the rest": 7}, "states_at_the_fermi_level_per_eV_per_atom_of_its_element": {"Nd 5d": 0.35, "Pd 4d": 0.21, "As 4s": 0.035, "As 4p": 0.24}}, "structure": {"cell": {"a": 4.278, "c": 10.432}, "sites": [["Nd", "2a", 0, 0, 0], ["Pd", "4d", 0, 0.5, 0.25], ["As", "4e", 0, 0, 0.3805]], "relaxed_in": "r²SCAN", "starting_structure": "a calculated one from the Materials Project"}, "ground_state": {"method": "r²SCAN", "program": "our DFT code", "energy_above_hull_meV_per_atom": 37, "magnetic_order_without_4f_moments": "none"}, "notes_on_the_results": {"notes": ["Part of Nd 5d lies far down, among the s bands, which pull its lower mark down to −8.6 eV, so that isn't given as a value.", "Within 1.5 eV of the Fermi level the density of states, per eV and atom and averaged over about 0.1 eV, is highest (1.06) at −1.00 eV. It stays above half of that from −1.53 to −0.73 eV, which reaches beyond those 1.5 eV. Within 1.5 eV of the Fermi level it is lowest (0.23) at +0.20 eV.", "The remaining notes are on the crystal's structure and ground state.", "Another structure of this formula, one built by analogy with a form of NdNi₂As₂, in space group P4/nmm, lies 15 meV per atom below the crystal."]}, "run_times": {"this_property": ["Our DFT code, r²SCAN single point with density of states (5 atoms, 9×9×9 k-mesh, 17×17×17 k-mesh for the density of states): 42 s on 4 vCPUs (AMD EPYC)."]}}